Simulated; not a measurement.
{"formula": "C14H13IN2PdS", "space_group": "P-1", "property": "effective masses", "method": {"name": "r²SCAN+rVV10 without spin–orbit coupling or phonons, as the bare bands' conductivity masses, averaged over each edge's carriers at 300 K", "program": "The DFT code and BoltzTraP2 26.3.1"}, "notes": ["A carrier's mass is the harmonic mean over directions.", "The distance to the next band is the least at one k-point, among the states within 0.1 eV of the edge.", "A density-of-states mass gives the effective density of states at 300 K, and can lie under the conductivity mass where a band isn't parabolic.", "Spin–orbit coupling on its heavy atoms can change the masses markedly.", "Values are capped at 50 mₑ. A heavier mass is only rough, and the interpolation's noise can make it far too light.", "Coordinates of k are in the reciprocal axes of the conventional cell."], "caution": "The crystal's structure or ground state is in some doubt; see the notes after the results.", "values": {"electron_mass_mₑ": 16, "electron_masses_by_direction_mₑ": {"at 7° from a": 7.5, "at 16° from c": 29, "at 12° from the normal to the ac plane": "over 50"}, "electron_density_of_states_mass_mₑ": 8.7, "effective_density_of_conduction_states_at_300_K_per_cm3": 6.4e+20, "conduction_bottom_at": "Γ", "distance_to_the_next_conduction_band_eV": 0.07, "hole_mass_mₑ": 7.2, "hole_masses_by_direction_mₑ": {"at 12° from [1−1−1]": 3.3, "at 14° from [01−1]": 13, "at 25° from [110]": 26}, "hole_density_of_states_mass_mₑ": 6.7, "effective_density_of_valence_states_at_300_K_per_cm3": 4.3e+20, "valence_top_at": "zone-boundary point k = (0, 0, 0.5)", "distance_to_the_next_valence_band_eV": 0.09}, "structure": {"cell": {"a": 7.244, "b": 9.225, "c": 11.502, "alpha": 108.26, "beta": 93.81, "gamma": 98.51}, "sites": [["N", "2i", 0.2196, 0.0776, 0.0263], ["N", "2i", 0.2621, 0.9427, 0.9904], ["H", "2i", 0.0042, 0.202, 0.5504], ["H", "2i", 0.1103, 0.3931, 0.567], ["H", "2i", 0.1025, 0.435, 0.3722], ["H", "2i", 0.0702, 0.4924, 0.8804], ["H", "2i", 0.1413, 0.3467, 0.1497], ["H", "2i", 0.212, 0.0012, 0.3982], ["H", "2i", 0.2202, 0.4082, 0.9611], ["H", "2i", 0.2495, 0.2574, 0.5867], ["H", "2i", 0.2426, 0.0685, 0.8093], ["H", "2i", 0.2447, 0.3902, 0.8048], ["H", "2i", 0.3016, 0.9415, 0.5935], ["H", "2i", 0.3831, 0.6795, 0.5317], ["H", "2i", 0.4233, 0.5481, 0.6876], ["Pd", "2i", 0.29, 0.8289, 0.1101], ["C", "2i", 0.1277, 0.2721, 0.5326], ["C", "2i", 0.1323, 0.3198, 0.3286], ["C", "2i", 0.1513, 0.2221, 0.3985], ["C", "2i", 0.1521, 0.2708, 0.2042], ["C", "2i", 0.1936, 0.074, 0.3418], ["C", "2i", 0.1934, 0.123, 0.1487], ["C", "2i", 0.2157, 0.0213, 0.2182], ["C", "2i", 0.21, 0.4651, 0.8915], ["C", "2i", 0.281, 0.9546, 0.7809], ["C", "2i", 0.296, 0.878, 0.8677], ["C", "2i", 0.3112, 0.882, 0.6607], ["C", "2i", 0.347, 0.7307, 0.8333], ["C", "2i", 0.358, 0.7344, 0.626], ["C", "2i", 0.3785, 0.6597, 0.7125], ["S", "2i", 0.3875, 0.6399, 0.9463], ["I", "2i", 0.3388, 0.6992, 0.2775]], "relaxed_in": "r²SCAN+rVV10", "starting_structure": "a measured one from the Crystallography Open Database"}, "ground_state": {"method": "r²SCAN+rVV10", "program": "dft", "energy_above_hull_meV_per_atom": 250, "magnetic_order": "none"}, "notes_on_the_results": {"notes": ["Electrons, whose edge lies at Γ: 7.47 mₑ at 7° from a, 29.0 at 16° from c and 73 at 12° from the normal to the ac plane, with a harmonic mean of 16.5. Their density-of-states mass, with all bands and valleys, is 8.70 mₑ. At the edge's own wavevector, the next band lies 0.17 eV higher. Among the states within 0.1 eV of the edge, that vertical distance falls to about 0.07 eV.", "The remaining notes are on the crystal's structure and ground state.", "Its volume ends 5% smaller than in the measured structure from which it began. The calculation leaves out thermal and zero-point expansion.", "In our tests on crystals of molecules, so narrow a gap in r²SCAN+rVV10 was typically 25 to 40% narrower than HSE06's."], "on_the_method": {"known_error": "We have no test on crystals of molecules or on bands as narrow as its electrons' and holes', whose masses depend strongly on the functional, and whose real carriers often hop as small polarons."}}, "run_times": {"this_property": ["r²SCAN+rVV10 single point with band energies, 4 runs (64 atoms, 18 k-points): from 77 s (bands at 320 k-points) to 2.1 min (bands at 264 k-points) on 16 vCPUs (Intel Xeon), summing to 6.9 min.", "BoltzTraP2, band interpolation and Boltzmann transport (64 atoms, 8 bands, 278 irreducible k-points): 3 s on 4 vCPUs (AMD EPYC).", "Together these used 1.8 vCPU-hours."]}}